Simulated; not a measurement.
{"formula": "Ni3S2", "space_group": "R32", "property": "sound speeds, the Debye temperature, and rough estimates of the thermal conductivity", "method": {"name": "Christoffel's equation for sound, starting from the crystal as relaxed in optB88-vdW", "program": "VASP 6.6.1", "run_in": "optB88-vdW", "by_quantity": ["Debye temperature, longitudinal speed of sound, transverse speed of sound: optB88-vdW, from the elastic constants"], "in_general": "The elastic constants, from strained cells in the ground state's own method, give the speeds and the Debye temperature. Cahill's model gives the conductivity of a glass, and Slack's formula a rough one for the crystal, with no scattering calculated and the anharmonicity guessed from Poisson's ratio. In our test on 51 measured crystals, with r²SCAN's elastic constants, Slack's was typically off by a factor of 2.6, either way. The ground state's own program gives the stresses. Our own scripts fit the elastic constants to them, and apply the published formulas."}, "values": {"longitudinal_sound_speed_of_a_polycrystal_in_km/s": 5.81, "shear_sound_speed_of_a_polycrystal_in_km/s": 3.03, "Debye_mean_of_the_sound_speeds_in_km/s": 3.38, "highest_sound_speed_in_any_direction_in_km/s": 6.01, "lowest_sound_speed_in_any_direction_in_km/s": 2.8, "acoustic_impedance_of_a_polycrystal_in_MRayl": 34.2, "Debye_temperature_from_the_elastic_constants_in_K": 422, "least_lattice_thermal_conductivity_at_300_K_by_Cahill's_model_in_W/(m_K)": 1.01, "lattice_thermal_conductivity_at_300_K_by_Slack's_formula_in_W/(m_K)": null}, "structure": {"cell": {"a": 5.744, "c": 7.112}, "sites": [["Ni", "9d", 0.745, 0, 0], ["S", "6c", 0, 0, 0.2476]], "relaxed_in": "optB88-vdW", "starting_structure": "a measured one from the Crystallography Open Database"}, "notes_on_the_results": {"notes": ["Sound, from the elastic constants by VASP's optB88-vdW: in a polycrystal 5.81 km/s lengthwise and 3.03 in shear, from a bulk modulus of 127 GPa, a shear modulus of 53.9 GPa and a density of 5.89 g/cm³. Its acoustic impedance is 34.2 MRayl.", "The three waves' speeds in km/s are 5.97, 3.01 and 2.80 along a; 6.01, 2.90 and 2.90 along c. Over all directions they range from 2.80 to 6.01.", "Debye temperature: 422 K, from a mean speed of 3.38 km/s, which is over the single crystal's directions and weights the slowest waves most.", "Cahill's model gives 1.01 W/(m K) at 300 K for the conductivity that its lattice would have as a glass, which is roughly the least that it could have.", "In optB88-vdW it is a metal, whose electrons carry and scatter heat, so Slack's estimate is left out."]}, "run_times": {"this_calculation": ["The learned potential PET-OMat, finite-difference Hessian to precondition DFT's relaxation, 4 runs (5 atoms): 8 to 10 s each on 4 vCPUs (Intel Xeon), summing to 36 s.", "VASP, optB88-vdW relaxation in a fixed cell for the elastic constants, 4 runs (5 atoms, 17×17×17 k-mesh, 3 steps): 22 to 32 min each on 16 vCPUs, summing to 1.8 h.", "Together these used 28 vCPU-hours."]}}